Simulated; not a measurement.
{"formula": "ScAu2Al2", "space_group": "I4/mmm", "property": "optical response and colour of a metal", "method": {"name": "r²SCAN", "program": "dft", "known_error": "In our tests on 21 metals, its reflectance near 633 nm missed the measured one by 4 percentage points in the median, but by 19 to 28 in copper, TiN and AuAl₂, and in an earlier test by 38 in VN."}, "notes": ["The spectrum is that of independent particles, without local fields or spin–orbit coupling. The free electrons' damping isn't calculated, but taken as 0.1 eV. The transitions between bands are smeared by 0.1 eV, and their lifetimes, which would smooth peaks and dips, are left out.", "A reflectance is a flat surface's at normal incidence, and the colour is that of its mirror reflection in daylight. They and ε are means over polarisations. The film is free-standing and has that mean ε, and the sunlight is AM1.5G. The sphere is far smaller than the wavelength, and a value for a range is a mean over photon energy. The dip is the lowest clear local minimum from 390 to 750 nm, and its place is only rough.", "r²SCAN puts the filled d bands of Au too high, so any transitions from them begin too low, in a true metal by some tenths of an eV.", "The lowest plasmon is taken as the first energy at which ε₁ rises through zero with an ε₂ under 2, or under 5 if that zero is sharp. The strongest peak of energy loss can lie far higher. Over 8 eV ε₁ often grazes zero, so the plasmon can be many eV wide, and another zero could have counted. Its energy hasn't been tested against measurement."], "values": {"unscreened_plasma_energy_of_free_electrons_eV": 5.84, "least_unscreened_plasma_energy_over_polarisations_eV": 4.78, "polarisation_of_plasmon_and_onset": "across c", "lowest_plasmon_eV": 13.18, "interband_onset_eV": null, "reflectance_percent": {"450 nm": 56, "550 nm": 54, "633 nm": 54, "650 nm": 54}, "permittivity_at_633_nm": {"ε1": -1.9, "ε2": 18}, "dip_in_reflectance": {"wavelength_nm": 570, "reflectance_percent": 54}, "interband_ε2": {"0.5 eV": 39, "0.75 eV": 26, "1 eV": 18, "1.25 eV": 19, "1.5 eV": 22, "2 eV": 17, "3 eV": 11, "5 eV": 7.7}, "plasmonic_quality_−ε1/ε2_at_633_nm": 0.11, "colour_CIELAB": {"L*": 79, "a*": -1, "b*": -2, "C*": 2}, "sunlight_absorbed_by_an_opaque_piece_percent": 37, "daylight_through_a_10_nm_film_percent": 24, "width_of_hyperbolic_range_eV": 0.0, "absorption_of_a_small_sphere_in_water_um2_per_um3": {"400 to 700 nm": 18, "700 to 1350 nm": 6.1}, "mean_interband_ε2_from_800_to_2500_nm": 23}, "structure": {"cell": {"a": 3.924, "c": 11.981}, "sites": [["Sc", "2a", 0, 0, 0], ["Au", "4e", 0, 0, 0.3883], ["Al", "4d", 0, 0.5, 0.25]], "relaxed_in": "r²SCAN", "starting_structure": "a calculated one from the Alexandria database"}, "ground_state": {"method": "r²SCAN", "program": "dft", "energy_above_hull_meV_per_atom": 80, "magnetic_order": "none"}, "notes_on_the_results": {"notes": ["The free electrons' plasma energy is 5.84 eV (6.3 across c and 4.8 along c). The plasmon is given for light polarised across c, where the crystal conducts best. That polarisation's ε₁ first rises through zero at 3.72 eV, but with an ε₂ of 8.2 that is too damped to count as a plasmon. The lowest zero that is sharp, or has little loss, is the plasmon at 13.18 eV.", "Up to 8 eV, the mean ε₂ of the transitions between bands has a local peak of 23 at 1.4 eV. For light polarised across c, the ε₂ of the transitions between bands is already over 1 at 0.3 eV, the lowest energy that is looked at, so no onset is given. A clear window, in which it stays under 1 just above the plasmon, is looked for only where the plasmon lies under 5 eV.", "At 633 nm, by axis, ε is −3.8 + 17i across c and 1.9 + 20i along c. Depending on the polarisation, it reflects 56% across c and 52% along c, a contrast of 4 points.", "The absorption of a small sphere of it in water has no strong, clear peak between 0.5 and 5 eV, but rises to 62 μm² per μm³ by 5 eV. The sphere's plasmon needs ε₁ near −3.5 and a small ε₂.", "From 1.83 eV to 2.24 eV, ε₁ is negative for one polarisation and positive for another, and that is the widest of several such stretches. But to count as hyperbolic it has to be larger in size than ε₂ in both, and no such range is 0.05 eV wide. Within that stretch it comes nearest at 1.96 eV, where ε is −3.8 + 17i across c and 1.9 + 20i along c."]}, "run_times": {"this_property": ["r²SCAN single point with independent-particle optics (5 atoms, 800 k-points, 400-point k-mesh for the optics, 62 bands, k·p interpolation between the k-points): 45 s on 4 vCPUs (Intel Xeon)."]}}